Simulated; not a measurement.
{"formula": "La4RuIn", "space_group": "F-43m", "property": "plasma frequency and Fermi velocity", "method": {"name": "r²SCAN", "program": "The DFT code and BoltzTraP2 26.3.1", "known_error": "In our tests on 28 metals, its plasma frequencies missed the measured ones by 13% in the median and were mostly too high, most of all in the magnets Fe and FeSn, at 1.7 and 2.6 times the measured."}, "notes": ["BoltzTraP2 interpolated the bands from 84 irreducible k-points. The sums over the Fermi surface are at 300 K, without spin–orbit coupling. The plasma frequency is Drude's, unscreened. All electrons are taken to have one mean free path λ, which isn't calculated. Correlations that make electrons heavier are left out."], "values": {"plasma_frequency_eV": 1.59, "rms_fermi_velocity_1e5_m_per_s": 2.07, "resistivity_times_mean_free_path_1e-16_ohm_m2": 42.9}, "structure": {"cell": {"a": 14.231}, "sites": [["La", "16e", 0.0966, 0.0966, 0.0966], ["La", "24f", 0.3081, 0, 0], ["La", "24g", 0.5591, 0.25, 0.25], ["Ru", "16e", 0.8857, 0.8857, 0.8857], ["In", "16e", 0.3295, 0.3295, 0.3295]], "relaxed_in": "r²SCAN", "starting_structure": "a calculated one from the Alexandria database"}, "ground_state": {"method": "r²SCAN", "program": "dft", "energy_above_hull_meV_per_atom": 9, "magnetic_order": "none"}, "notes_on_the_results": {"notes": ["On their own k-mesh, these sums have 0.68 states per eV and atom at the Fermi level."]}, "run_times": {"this_property": ["r²SCAN single point with band energies, 7 runs (24 atoms, 4×4×4 k-mesh): from 17 s (bands at 10 k-points) to 8.2 min (bands at 320 k-points) on 16 vCPUs, summing to 19 min.", "BoltzTraP2, band interpolation and Boltzmann transport, 4 runs (24 atoms): from 3 s (14 bands, 10 irreducible k-points) to 3 s (16 bands, 84 irreducible k-points) on 4 vCPUs (Intel Xeon), summing to 12 s.", "Together these used 5.0 vCPU-hours."]}}